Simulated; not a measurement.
{"title": "A matched pair for the selective deposition of Ru: Ru(tmm)(CO)₃, with SiMe₃(NMe₂) as the inhibitor, on Mo₂N(001) and on SiO₂", "precursor": "Ru(tmm)(CO)₃ [tricarbonyl(trimethylenemethane)ruthenium]", "inhibitor": "SiMe₃(NMe₂) [(dimethylamino)trimethylsilane]", "co-reactant": "H₂ [hydrogen]", "series": ["Selective deposition: Ru(tmm)(CO)₃ [tricarbonyl(trimethylenemethane)ruthenium], after SiMe₃(NMe₂) [(dimethylamino)trimethylsilane], on two surfaces. The first is each member in turn, and the second is amorphous SiO₂ with 4.1 OH per nm²"], "method": "Plane-wave PAW DFT, on periodic slabs. Learned potentials quenched any glass and proposed the poses and paths, and r²SCAN+rVV10 refined the lowest, so it gives the structures, bond lengths and charges. The other functionals' energies are single points on those structures, with hybrids only where the slab has a gap. A lower pose or path may exist, and only a few sorts of first reaction were searched. On a layer those were up to three sorts at what is left of the surface, and one attack on the inhibitor.", "known_errors": "Such calculations failed our test of whether they predict a measured selectivity. A kinetic rule, which we fixed beforehand, turned their energies into a call of growth on one surface, on the other, or with no selectivity. It was right for 22 of 50 published cases (44%), where always saying “no selectivity” is right for 25. Of the 25 selective cases it got 6 and had 3 backwards, and it called 9 of the other 25 selective. Where all the functionals agreed it was right for 19 of 38. On 24 further cases it got 11, as does that same guess. This tests the slabs, the energies and that rule together, and says nothing of any one energy's accuracy. The simpler comparisons of rates that are given here weren't tested themselves, and neither they nor the methods' agreement should be read as a forecast of whether or where a film grows. Each surface is one small, ideal patch, which is taken to stay as it is. A rate is that of the most reactive site that was found, however scarce, so a face with few such sites can seem as reactive as one with many. Steps, grain boundaries, dirt, later reactions, the precursor's decomposition in the gas and the growth of nuclei are left out, so a ratio of first steps' rates isn't a film's selectivity. This method's transition states missed our check against measurements: r²SCAN+rVV10 put 18 of 19, mostly of small molecules on silicon and metals, lower against the gas than experiments do, and was off by 0.38 eV on average (76% of their mean size, or 3.7 decades in a rate at 250 °C), and rev-vdW-DF2 by 0.30 eV (59%). A second check judged r²SCAN+rVV10's mean errors by pass marks that we fixed beforehand. Its measurements are mostly of small molecules, and its desorptions mostly of weakly bound ones, near 200 K. The 55 free-energy barriers to desorption from metals were 22% off, mostly too high, which passes, but is no better than guessing one value for all (rev-vdW-DF2 was 30% off, mostly too low, and misses). Without Au and Ag r²SCAN+rVV10's error is 32%, which would miss. The 31 on bare oxides and graphite were 18% off, which passes (rev-vdW-DF2 was 29% off, and misses). The 20 prefactors of desorption were 1.5 decades off, mostly too high, which only just passes, but is no better than guessing one value for all. The 16 free-energy barriers to a first reaction on metals were 26% off, mostly too low, which misses (rev-vdW-DF2 was 26% off, mostly too low, and misses). The 14 free-energy barriers to a layer's decomposition on metals were 51% off, mostly too high, which misses, and is no better than guessing one value for all (rev-vdW-DF2 was 50% off, and misses). The worst was four times too high, in a perfect layer that left its fragments no free site, and 3 more layers gave no value. The 10 chances that a precursor reacts at a collision were 4.2 decades off, too high in 8, which misses, and is no better than guessing one value for all (rev-vdW-DF2 was 4.0 decades off, too high in 8, and misses). About half of those references are our estimates from the dose that saturates a face, whereas the calculation is for its best site. The 12 chances that H₂ or CH₄ reacts at a collision with a metal were 1.6 decades off, too high in 12, which passes (rev-vdW-DF2 was 1.0 decades off, too high in 10, and passes). The 43 full layers' densities were 27% off, which misses. On metals the outcome was right for 42 of 43 molecules that react on heating, and 18 of 27 that leave whole, which misses. Another 5 of its slowest cases hadn't ended. No rate was checked for a precursor of Mo, Ru or Hf, on a native oxide, or for any precursor on a layer. The Mo₂N(001) slab isn't in its lowest form. The values here count from the slab as it was prepared, unless they say otherwise. The SiO₂ slab isn't in its lowest form. The values here count from the slab as it was prepared, unless they say otherwise.", "definitions": "Energies are electronic ones, in eV, with no zero-point term. A binding energy, a top and a reaction energy count from the surface and the molecule apart, and are negative where they lie lower. A reaction's top is its highest saddle, or what stands in for one, and its products may lie higher still. Its barrier is that top above the whole molecule's bound state, as it's given. No barrier was searched between that state and the gas or a path's start, so the desorption barrier is taken as the binding's size. A reaction's values are those of the site where its path was followed, and its product may lie lower at another. A table of the fastest reaction's rates takes each method's own fastest at each temperature. But on a layer each reaction's way in from the gas was followed too, and gives the top where it's the harder step. A layer's loss counts from the intact layer, with any co-reactant apart. It's that of one of the better-held molecules, so a weaker one may go sooner, and the last ones later. A method that has no value for it is given r²SCAN+rVV10's in the fates. Those and the uptakes are a freshly dosed layer's, before any co-reactant. A star marks what is bound to the surface, and ·H a molecule or ligand that has taken up a hydrogen.", "rates": {"about": "Rates are by transition-state theory, from each named method's energies on r²SCAN+rVV10's structures, with a value for each temperature. The spread is the range of the methods' logarithms. rev-vdW-DF2 and optB88-vdW are close kin, so their agreement shows little. Gases are ideal, with their translation, rigid rotation, symmetry number and spin. Calculated vibrations are r²SCAN+rVV10's harmonic ones, of the whole molecule and of the surface's light atoms that it engages. A small imaginary one counts as real, and any under 50 cm⁻¹ is raised to that. Estimated vibrations come from a rule of ours, which turns a gas's rigid motions into soft vibrations and is fitted to calculated ones, so their prefactors are only typical ones. On 919 calculated states, most of them outside that fit, it misses the free energy's thermal part by 12% on average (about 13-fold in a rate at 280 °C), and by far more with bulky ligands, so it's shifted to match a like calculated state where there is one. For a bulky precursor that is bonded or reacting on an insulator's layer, that shift instead comes from fits of ours to how tightly its structure is held, made on about 4,000 calculated states. With each face left out in turn, they miss those states' thermal part by 5% on average (about threefold in a rate at 250 °C). They're less sure in the most crowded states, and at a top that is no saddle. On a conductor's layer the same fits are used, and are less sure, since they were made on insulators. They're corrected there by half of their mean miss on the clean face, for that precursor or else for others. Every site is taken to cover 0.2 nm², to match the calculated one, to ignore its neighbours and to trap each molecule that strikes it while it's empty. Desorption follows from that by detailed balance. “At once” marks a constant over kT/h, about 10¹³ s⁻¹, where this theory fails and no spread is given. A reaction's rate is how fast an unreacted site is converted for good, if that were its only reaction. A product can fall back until its by-product leaves, or until a further step uses it up, which is assumed to take a second. Only the time that a site spends unreacted is counted, so a rate can exceed that step's. A reaction with no barrier, whose product lies below the bound molecule, is taken straight from the gas, with no wait as that molecule, so its rate is an upper limit. A layer's group that leaves as a molecule counts as lost only once it's in the gas. An H atom that splits off an arriving molecule on a metal is assumed not to return. The rate includes the wait for a molecule, so it can't exceed the collisions, and methods that all reach that limit may still differ on the barrier. Tunnelling, other conformers and a weakly bound molecule's free gliding are left out, so the spread isn't the whole error. These are single steps on an ideal face, and not rates of growth.", "celsius": [150, 250, 350], "pressures_Pa": {"precursor": 10, "inhibitor": 100, "co-reactant": 100}}, "surfaces": {"Mo₂N(001)": {"is": "bare β-Mo₂N(001)", "note": "In r²SCAN+rVV10 this slab is slightly lower with weak magnetic moments, which may be an artefact of the functional.", "work_function_eV": {"r²SCAN+rVV10": 3.79}}, "SiO₂": {"is": "amorphous SiO₂ with 4.1 OH per nm²", "note": "This is one patch of 1.5 nm² of one glass, whose sites differ from each other and from other patches'. It has strained small rings, and hollows about 5 Å deep.", "its_form_here": "These are the values of another form of the surface, 0.02 eV below the prepared one in r²SCAN+rVV10, to which it relaxed once a molecule was taken off.", "slab's_band_edges_from_the_vacuum_eV": {"r²SCAN+rVV10": {"highest_filled": -7.92, "lowest_empty": -1.73}, "HSE06-D3(BJ)": {"highest_filled": -8.86, "lowest_empty": -1.55}}}}, "precursor_on_the_clean_surfaces": {"Mo₂N(001)": {"cell": "1.44 nm², 96 atoms before the gas, 3×3 k-points and 540 eV", "doubts": ["Some of these results are doubtful; see the notes after them."], "whole_molecule": {"held_by": "7 bonds between its C and the face's Mo, 4 bonds between its O and the face's Mo and 1 bond between its Ru and the face's N", "shortest_distances_Å": {"its C to the face's Mo": 2.11, "its O to the face's Mo": 2.14, "its Ru to the face's N": 2.31}, "its_most_stretched_bond": "Ru–C, by 43%", "bader_charge_of_the_bound_molecule_e": -2.38, "binding_energy_eV": {"r²SCAN+rVV10": -4.07, "rev-vdW-DF2": -3.48, "optB88-vdW": -3.38, "spread": "0.69 eV (17%)"}, "vibrations": "calculated", "desorption": {"log10_prefactor_per_second_at_250_C": 19.9, "log10_rate_constant_per_second": {"r²SCAN+rVV10": [-28.9, -19.5], "rev-vdW-DF2": [-21.9, -13.9, -8.5], "optB88-vdW": [-20.7, -12.9, -7.6]}}}, "fastest_reaction_by_r²SCAN+rVV10_at_250_C": {"equation": "Ru(tmm)(CO)₃ → Ru(tmm)(CO)₂* + CO*", "doubts": ["Some of these results are doubtful; see the notes after them."], "sort": "scission of its Ru–CO bond", "lengths_at_its_top_Å": {"Ru–C, parting": 2.72}, "bader_charge_of_the_gas's_atoms_at_its_end_e": -2.5, "reaction_energy_eV": {"r²SCAN+rVV10": -4.39, "rev-vdW-DF2": -3.7, "optB88-vdW": -3.68, "spread": "0.71 eV (16%)"}, "vibrations": "calculated and estimated", "log10_prefactor_per_second_at_250_C": 13.0, "notes_on_the_results": {"doubts": ["A stretch of its way has no located saddle, and a higher one may lie there.", "Its top has no imaginary vibration among the atoms that were moved, so it's very flat, or needs more of the face to move.", "Its reaction energy is that of a lower form of the product, to which no way was calculated."]}}, "other_reactions": [{"equation": "Ru(tmm)(CO)₃ → C₇H₅O₃Ru* + H*, by C–H scission, on the face's metal atoms", "r²SCAN+rVV10": {"reaction_energy_eV": -3.36}}], "notes_on_the_results": {"doubts": ["The bound molecule has a bond far longer than in the gas (Ru–C, by 43%), so it's only loosely called whole. Its binding, and the barriers that count from it, are those of a molecule that has already opened or partly come apart."]}}, "SiO₂": {"cell": "1.45 nm², 101 atoms before the gas, 1×1 k-points and 540 eV", "whole_molecule": {"held_by": "1 hydrogen bond between its O and the face's H", "shortest_distances_Å": {"its O to the face's H": 2.04}, "bader_charge_of_the_bound_molecule_e": 0.04, "binding_energy_eV": {"r²SCAN+rVV10": -0.86, "rev-vdW-DF2": -0.73, "optB88-vdW": -1.06, "HSE06-D3(BJ)": -0.93, "ωB97M-V": -0.89, "spread": "0.33 eV (38%)"}, "vibrations": "calculated", "desorption": {"log10_prefactor_per_second_at_250_C": 17.6, "log10_rate_constant_per_second": {"r²SCAN+rVV10": [8.8, 10.5, 11.6], "rev-vdW-DF2": [10.3, 11.7, 12.7], "optB88-vdW": [6.3, 8.5, 9.9], "HSE06-D3(BJ)": [7.9, 9.8, 11.0], "ωB97M-V": [8.4, 10.2, 11.4], "spread": [4.0, 3.2, 2.8]}}}, "fastest_reaction_by_r²SCAN+rVV10_at_250_C": {"equation": "O–H* + Ru(tmm)(CO)₃ → O–Ru(CO)₃(tmm·H)*", "doubts": ["Some of these results are doubtful; see the notes after them."], "sort": "addition of the face's O–H to its tmm ligand and its Ru", "lengths_at_its_top_Å": {"O–H, parting": 1.51, "H–C, forming": 1.3, "Ru–O, forming": 3.41}, "bader_charge_of_the_gas's_atoms_at_its_end_e": 0.73, "reaction_energy_eV": {"r²SCAN+rVV10": -1.23, "rev-vdW-DF2": -1.05, "optB88-vdW": -1.39, "HSE06-D3(BJ)": -1.19, "ωB97M-V": -1.33, "spread": "0.34 eV (28%)"}, "vibrations": "calculated", "log10_prefactor_per_second_at_250_C": 12.0, "notes_on_the_results": {"doubts": ["By r²SCAN+rVV10 at 250 °C its product mostly falls back, so its rate rests on the assumed further step, and would be higher if that is quicker.", "Its reaction energy is that of a lower form of the product, to which no way was calculated."]}}, "other_reactions": [{"equation": "Ru(tmm)(CO)₃ → Ru(tmm)(CO)₂* + CO", "doubts": ["Some of these results are doubtful; see the notes after them."], "r²SCAN+rVV10": {"reaction_energy_with_the_by_product_in_the_gas_eV": 0.93}, "notes_on_the_results": {"doubts": ["Its saddle is very loose, or another motion's."]}}]}}, "inhibitor_on_the_clean_surfaces": {"Mo₂N(001)": {"cell": "1.44 nm², 96 atoms before the gas, 3×3 k-points and 510 eV", "whole_molecule": {"held_by": "1 bond between its N and the face's Mo", "shortest_distances_Å": {"its N to the face's Mo": 2.4}, "its_most_stretched_bond": "Si–N, by 4%", "bader_charge_of_the_bound_molecule_e": -0.07, "binding_energy_eV": {"r²SCAN+rVV10": -1.63, "rev-vdW-DF2": -1.35, "optB88-vdW": -1.44, "spread": "0.28 eV (17%)"}, "vibrations": "calculated", "desorption": {"log10_prefactor_per_second_at_250_C": 19.7, "log10_rate_constant_per_second": {"r²SCAN+rVV10": [1.1, 4.7, 7.1], "rev-vdW-DF2": [4.4, 7.4, 9.3], "optB88-vdW": [3.4, 6.6, 8.7], "spread": [3.3, 2.7, 2.2]}}}, "fastest_reaction_by_r²SCAN+rVV10_at_250_C": {"equation": "SiMe₃(NMe₂) → C₅H₁₄NSi* + H*, by C–H scission, on the face's metal atoms", "sort": "scission of one of its C–H bonds on the face's metal atoms", "lengths_at_its_top_Å": {"C–H, parting": 1.48}, "bader_charge_of_the_gas's_atoms_at_its_end_e": -0.93, "reaction_energy_eV": {"r²SCAN+rVV10": -2.07, "rev-vdW-DF2": -1.79, "optB88-vdW": -1.81, "spread": "0.28 eV (14%)"}, "vibrations": "calculated", "log10_prefactor_per_second_at_250_C": 12.3}, "other_reactions": [{"equation": "SiMe₃(NMe₂) → SiMe₃* + NMe₂*", "r²SCAN+rVV10": {"reaction_energy_eV": -1.58}, "notes_on_the_results": {"doubts": ["At 250 °C its product mostly falls back."]}}]}, "SiO₂": {"cell": "1.45 nm², 101 atoms before the gas, 1×1 k-points and 540 eV", "whole_molecule": {"held_by": "1 hydrogen bond between its N and the face's H", "shortest_distances_Å": {"its N to the face's H": 1.61}, "its_most_stretched_bond": "Si–N, by 3%", "bader_charge_of_the_bound_molecule_e": 0.12, "binding_energy_eV": {"r²SCAN+rVV10": -1.08, "rev-vdW-DF2": -1.06, "optB88-vdW": -1.3, "HSE06-D3(BJ)": -1.18, "ωB97M-V": -1.06, "spread": "0.24 eV (22%)"}, "vibrations": "calculated", "desorption": {"log10_prefactor_per_second_at_250_C": 18.4, "log10_rate_constant_per_second": {"r²SCAN+rVV10": [6.5, 8.8, 10.3], "rev-vdW-DF2": [6.8, 9.0, 10.5], "optB88-vdW": [4.0, 6.7, 8.6], "HSE06-D3(BJ)": [5.4, 7.9, 9.6], "ωB97M-V": [6.9, 9.1, 10.6], "spread": [2.9, 2.4, 2.0]}}}, "fastest_reaction_by_r²SCAN+rVV10_at_250_C": {"equation": "O–H* + SiMe₃(NMe₂) → O–SiMe₃* + HNMe₂", "doubts": ["Some of these results are doubtful; see the notes after them."], "sort": "exchange of its NMe₂ with the face's O–H", "lengths_at_its_top_Å": {"O–H, parting": 2.16, "H–N, forming": 1.02, "Si–O, forming": 1.93}, "reaction_energy_with_the_by_product_in_the_gas_eV": {"r²SCAN+rVV10": -0.99, "rev-vdW-DF2": -0.92, "optB88-vdW": -1.02, "HSE06-D3(BJ)": -1.01, "ωB97M-V": -1.0, "spread": "0.10 eV (10%)"}, "desorption_barrier_of_the_by_product_eV": {"r²SCAN+rVV10": 0.51, "rev-vdW-DF2": 0.47, "optB88-vdW": 0.66, "HSE06-D3(BJ)": 0.54, "ωB97M-V": 0.54, "spread": "0.19 eV (37%)"}, "vibrations": "calculated", "log10_prefactor_per_second_at_250_C": 12.1, "notes_on_the_results": {"doubts": ["An approximate top stands in for its transition state, so its rate is rough.", "Its top is a saddle that a separate search of ours found, and wasn't converged again here."]}}}}, "inhibitor_layers": {"Mo₂N(001)": {"form": "a layer of SiC₅H₁₄N from SiMe₃(NMe₂), held by C–Mo and N–Mo bonds (SiMe₃(NMe₂) → SiC₅H₁₄N* + ½ H₂)", "molecules_in_the_cell": 2, "molecules_per_nm2": 1.4, "height_Å": 5.1, "bonds_to_the_face": {"C–Mo": {"for_each_molecule": 1.0, "mean_Å": 2.24}, "N–Mo": {"for_each_molecule": 1.0, "mean_Å": 2.36}}, "share_of_the_face_hidden_from_above": 0.59, "widest_opening_from_above_Å": 4.3, "widest_opening_with_one_missing_Å": 9.4, "energy_of_adding_the_first_eV": {"r²SCAN+rVV10": -1.63, "rev-vdW-DF2": -1.35, "optB88-vdW": -1.44, "spread": "0.28 eV (17%)"}, "loss_by_heat": {"equation": "C₅H₁₄NSi* → CH₂* + C₄H₁₂NSi*", "doubts": ["Only the scission of one of each molecule's Si–C bonds was searched. Its other bonds may part far sooner.", "Some of these results are doubtful; see the notes after them."], "reaction_energy_eV": {"r²SCAN+rVV10": 1.19, "rev-vdW-DF2": 1.13, "optB88-vdW": 1.19, "spread": "0.06 eV (5%)"}, "vibrations": "calculated and estimated", "log10_rate_of_crossing_its_top_per_molecule_per_second": {"r²SCAN+rVV10": [-6.8, -3.1, -0.5], "rev-vdW-DF2": [-5.3, -1.9, 0.5], "optB88-vdW": [-6.2, -2.6, -0.1], "spread": [1.5, 1.2, 1.0]}, "notes_on_the_results": {"doubts": ["By r²SCAN+rVV10 at 250 °C its product mostly falls back, so its rate of crossing is an upper limit on its decomposing by this path.", "In C₅H₁₄NSi* → CH₂* + C₄H₁₂NSi* nothing was followed to the gas. Its products lie where the path ended, which may be far above their lowest places. So the molecule may decompose nearly as fast as it crosses that top."]}}}, "SiO₂": {"form": "a layer of SiC₃H₉ from SiMe₃(NMe₂), held by Si–O bonds, in place of some of the face's H (SiMe₃(NMe₂) + H* → SiC₃H₉* + C₂H₇N)", "molecules_in_the_cell": 4, "molecules_per_nm2": 2.8, "height_Å": 3.1, "bonds_to_the_face": {"Si–O": {"for_each_molecule": 1.0, "mean_Å": 1.67}}, "share_of_the_face_hidden_from_above": 0.79, "widest_opening_from_above_Å": 3.2, "widest_opening_with_one_missing_Å": 5.1, "face's_protons_left_in_the_cell": {"O–H": 2}, "energy_of_adding_the_first_eV": {"r²SCAN+rVV10": -1.06, "rev-vdW-DF2": -0.97, "optB88-vdW": -1.11, "HSE06-D3(BJ)": -1.12, "ωB97M-V": -1.06, "spread": "0.15 eV (14%)"}, "loss_by_heat": {"equation": "C₃H₉OSi* + H* → C₃H₁₀OSi", "doubts": ["Some of these results are doubtful; see the notes after them."], "reaction_energy_with_the_by_product_in_the_gas_eV": {"r²SCAN+rVV10": 2.16, "rev-vdW-DF2": 1.95, "optB88-vdW": 2.21, "HSE06-D3(BJ)": 2.31, "ωB97M-V": 2.17, "spread": "0.36 eV (17%)"}, "vibrations": "calculated and estimated", "log10_rate_per_molecule_per_second": {"r²SCAN+rVV10": [-5.6, -1.4, 1.1], "rev-vdW-DF2": [-3.7, -0.4, 1.9], "optB88-vdW": [-6.0, -1.5, 1.2], "HSE06-D3(BJ)": [-7.2, -2.5, 0.2], "ωB97M-V": [-5.7, -1.7, 0.8], "spread": [3.5, 2.1, 1.7]}, "notes_on_the_results": {"doubts": ["Its top has no imaginary vibration among the atoms that were moved, so it's very flat, or needs more of the face to move.", "A path with a saddle 0.28 eV lower was passed over, for its poorer product or its other stages.", "The step C₃H₉OSi* + H* → C₃H₁₀OSi uses up a cell's 2 remaining acidic H, so by itself it can take at most 2 of its 4 molecules, and only thins the layer.", "The layer is crowded, in that its weakest molecule gains 0.4 eV less than a lone one in r²SCAN+rVV10. Any one molecule's loss can relieve that, so a fast loss may only thin the layer."]}}, "loss_by_H₂": {"equation": "C₃H₉Si* + H₂ → C₃H₁₀Si + H*", "doubts": ["Some of these results are doubtful; see the notes after them."], "reaction_energy_with_the_by_product_in_the_gas_eV": {"rev-vdW-DF2": 1.13, "optB88-vdW": 1.4, "HSE06-D3(BJ)": 1.21, "ωB97M-V": 1.29}, "vibrations": "calculated", "log10_rate_per_molecule_per_second": {"rev-vdW-DF2": [-24.9, -19.4, -15.7], "optB88-vdW": [-25.6, -20.0, -16.1], "HSE06-D3(BJ)": [-25.7, -16.2], "ωB97M-V": [-27.4, -21.4]}, "notes_on_the_results": {"doubts": ["The layer is crowded, in that its weakest molecule gains 0.4 eV less than a lone one in r²SCAN+rVV10. Any one molecule's loss can relieve that, so a fast loss may only thin the layer."]}}}}, "precursor_on_a_full_layer": {"Mo₂N(001)": {"cell": "1.44 nm², with 138 atoms in the slab and its layer, 2×2 k-points and a cutoff of 540 eV", "not_searched": ["No further reaction was searched, since in the learned potential the precursor reacts freely with the face itself."], "whole_molecule": {"held_by": "bonding of its C to the face's Mo and bonding of its O to the face's Mo", "shortest_distances_Å": {"its C to the face's Mo": 2.13}, "height_of_its_Ru_above_the_undisturbed_layer's_highest_heavy_atom_Å": -2.5, "bader_charge_of_the_bound_molecule_e": -2.65, "binding_energy_eV": {"r²SCAN+rVV10": -2.78, "rev-vdW-DF2": -2.32, "optB88-vdW": -2.32, "spread": "0.46 eV (17%)"}, "vibrations": "estimated", "desorption": {"log10_prefactor_per_second_at_250_C": 20.5, "log10_rate_constant_per_second": {"r²SCAN+rVV10": [-12.2, -5.9, -1.7], "rev-vdW-DF2": [-6.8, -1.5, 2.0], "optB88-vdW": [-6.7, -1.5, 2.1], "spread": [5.5, 4.4, 3.8]}}}}, "SiO₂": {"note": "These take the layer as given, though r²SCAN+rVV10 doesn't show it to stay at 350 °C.", "cell": "1.45 nm², with 149 atoms in the slab and its layer, 1×1 k-points and a cutoff of 540 eV", "not_searched": ["No attack on the inhibitor was searched, since none of the usual sorts suits it and this precursor."], "whole_molecule": {"held_by": "no bond or hydrogen bond, going by distances", "shortest_distances_Å": {"its O to the face's Si": 3.42}, "height_of_its_Ru_above_the_undisturbed_layer's_highest_heavy_atom_Å": 1.5, "bader_charge_of_the_bound_molecule_e": -0.02, "binding_energy_eV": {"r²SCAN+rVV10": -0.53, "rev-vdW-DF2": -0.45, "optB88-vdW": -0.72, "HSE06-D3(BJ)": -0.57, "ωB97M-V": -0.59, "spread": "0.27 eV (51%)"}, "vibrations": "estimated", "desorption": {"log10_rate_constant_per_second": {"r²SCAN+rVV10": [12.6, "at once", "at once"], "rev-vdW-DF2": ["at once", "at once", "at once"], "optB88-vdW": [10.3, 11.7, 12.6], "HSE06-D3(BJ)": [12.1, "at once", "at once"], "ωB97M-V": [11.8, 12.9, "at once"]}}}, "other_reactions": [{"equation": "O–H* + Ru(tmm)(CO)₃ → O–Ru(CO)₃(tmm·H)*", "doubts": ["Some of these results are doubtful; see the notes after them."], "r²SCAN+rVV10": {"reaction_energy_eV": 1.49}, "notes_on_the_results": {"doubts": ["At 250 °C its product mostly falls back.", "Its saddle wasn't followed down to the reactants and the products."]}}]}}, "precursor_on_a_layer_with_one_molecule_missing": {"Mo₂N(001)": {"cell": "1.44 nm², with 117 atoms in the slab and its layer, 2×2 k-points and a cutoff of 540 eV", "not_searched": ["No further reaction was searched, since in the learned potential the precursor reacts freely with the face itself."], "whole_molecule": {"held_by": "bonding of its C to the face's Mo and bonding of its O to the face's Mo", "shortest_distances_Å": {"its C to the face's Mo": 2.04}, "height_of_its_Ru_above_the_undisturbed_layer's_highest_heavy_atom_Å": -2.5, "bader_charge_of_the_bound_molecule_e": -2.03, "binding_energy_eV": {"r²SCAN+rVV10": -3.27, "rev-vdW-DF2": -2.77, "optB88-vdW": -2.77, "spread": "0.50 eV (15%)"}, "vibrations": "estimated", "desorption": {"log10_prefactor_per_second_at_250_C": 19.3, "log10_rate_constant_per_second": {"r²SCAN+rVV10": [-19.2, -11.8, -6.8], "rev-vdW-DF2": [-13.3, -7.0, -2.8], "optB88-vdW": [-13.3, -7.0, -2.8], "spread": [5.9, 4.8, 4.0]}}}, "fastest_reaction_by_r²SCAN+rVV10_at_250_C": {"equation": "Ru(tmm)(CO)₃ → its products* (Ru–C parted)", "doubts": ["Some of these results are doubtful; see the notes after them."], "sort": "the reaction of a pose as DFT relaxed it", "reaction_energy_eV": {"r²SCAN+rVV10": -3.38, "rev-vdW-DF2": -2.81}, "vibrations": "estimated", "notes_on_the_results": {"doubts": ["No barrier was found on the path to its product, so its rate is an upper limit.", "That nothing hinders its way from the gas is the learned potential's finding alone."]}}}, "SiO₂": {"note": "These take the layer as given, though r²SCAN+rVV10 doesn't show it to stay at 350 °C.", "cell": "1.45 nm², with 137 atoms in the slab and its layer, 1×1 k-points and a cutoff of 540 eV", "not_searched": ["No attack on the inhibitor was searched, since none of the usual sorts suits it and this precursor."], "whole_molecule": {"held_by": "no bond or hydrogen bond, going by distances", "height_of_its_Ru_above_the_undisturbed_layer's_highest_heavy_atom_Å": 0.5, "bader_charge_of_the_bound_molecule_e": -0.01, "binding_energy_eV": {"r²SCAN+rVV10": -0.66, "rev-vdW-DF2": -0.52, "optB88-vdW": -0.85, "HSE06-D3(BJ)": -0.64, "ωB97M-V": -0.72, "spread": "0.33 eV (50%)"}, "vibrations": "estimated", "desorption": {"log10_prefactor_per_second_at_250_C": 17.6, "log10_rate_constant_per_second": {"r²SCAN+rVV10": [11.0, 12.3, "at once"], "rev-vdW-DF2": [12.6, "at once", "at once"], "optB88-vdW": [8.8, 10.5, 11.6], "HSE06-D3(BJ)": [12.4, "at once"], "ωB97M-V": [10.4, 11.8, 12.7]}}}, "fastest_reaction_by_r²SCAN+rVV10_at_250_C": {"equation": "O–H* + Ru(tmm)(CO)₃ → O–Ru(CO)₃(tmm·H)*", "doubts": ["Some of these results are doubtful; see the notes after them."], "sort": "addition of the face's O–H to its tmm ligand and its Ru", "lengths_at_its_top_Å": {"O–H, parting": 1.6, "H–C, forming": 1.22, "Ru–O, forming": 3.1}, "reaction_energy_eV": {"rev-vdW-DF2": 0.03, "optB88-vdW": -0.38, "HSE06-D3(BJ)": -0.05, "ωB97M-V": -0.35}, "vibrations": "estimated", "log10_prefactor_per_second_at_250_C": 12.5, "notes_on_the_results": {"doubts": ["By r²SCAN+rVV10 at 250 °C its product mostly falls back, so its rate rests on the assumed further step, and would be higher if that is quicker."]}}, "other_reactions": [{"equation": "Ru(tmm)(CO)₃ → Ru(tmm)(CO)₂* + CO", "r²SCAN+rVV10": {"reaction_energy_with_the_by_product_in_the_gas_eV": 1.1}}]}}, "comparison": {"about": "These are calculated steps on ideal slabs, and no forecast of whether or where a film grows, even where the methods agree. A rule that we built on such steps called 22 of 50 published cases of selective deposition rightly (44%), where always saying “no selectivity” gets 25. What follows comes from the same states as the rates above. The precursor's uptake is how often an empty site gains it for at least a second. Where the bound molecule stays that long, every collision is assumed to count, less any that a calculated saddle before that state turns back. Otherwise it's the collisions times the chance of its likeliest reaction that leaves its central atom there. It has a range where a product can fall back or carry that atom off, or where the whole molecule, if it ignored its neighbours, would fill most sites but leaves within a second, as the further step that uses that state up takes a second or no time. Where r²SCAN+rVV10 has a by-product leave within that second, its calculated exit is the further step, and gives no range. By our own criterion the inhibitor stays where a lone molecule takes the layer's form within 100 s at 100 Pa, and then can't return to the gas within a second. A form that loses an H to a metal, or an acidic one to a bare metallic nitride's N or a metal's adsorbed O (whose hop to the metal is assumed), stays instead unless it's over 0.2 eV uphill in free energy, with that H adsorbed or gone as H₂ at 0.1 Pa, and always where we lack the H's energy. The layer is then taken to be complete, unless heat removes one of its molecules, or takes one over the top of a scission on a metal (other than a β hydrogen's), within a second, which may only thin it, and the precursor then has no rate. Nor has it where a form that wouldn't last crosses such a top, or loses one of two fragments other than H, sooner than it returns to the gas. Otherwise, where no form stays the surface is taken to be clean, though a few molecules may still break there, and where only another form does, whose layer wasn't calculated, the precursor has no rate. A layer is full by our own cut-off on what a further molecule gains, and a missing molecule's site is as it was before the inhibitor came. Further bonds, cross-links and reactions of a molecule's leftover ligands are left out, and only a few sorts of loss were searched. A form that has given off a by-product is assumed not to return, though on a hydroxylated oxide it might, by taking a neighbouring OH's proton.", "the_inhibitor's_fate": {"Mo₂N(001)": {"note": "These leave out a possible way of decomposing, which wasn't searched.", "r²SCAN+rVV10": ["stays", "stays", "stays"], "rev-vdW-DF2": ["stays", "stays", "thins or decomposes"], "optB88-vdW": ["stays", "stays", "stays"]}, "SiO₂": {"r²SCAN+rVV10": ["stays", "stays", "is thinned by heat"], "rev-vdW-DF2": ["stays", "stays", "is thinned by heat"], "optB88-vdW": ["stays", "stays", "is thinned by heat"], "HSE06-D3(BJ)": ["stays", "stays", "is thinned by heat"], "ωB97M-V": ["stays", "stays", "is thinned by heat"]}}, "log10_of_the_precursor's_uptake_on_Mo₂N(001)_over_that_on_SiO₂": {"without the inhibitor": {"r²SCAN+rVV10": [7.6, 8.0, "7.0 to 9.6"], "rev-vdW-DF2": [8.5, "7.9 to 9.6", "7.5 to 11.0"], "optB88-vdW": [4.5, "4.7 to 6.4", "4.8 to 8.3"], "spread": [4.0, 3.3, 2.7]}}, "at_250_C": {"the inhibitor": "By r²SCAN+rVV10, on Mo₂N(001) the inhibitor stays, and on SiO₂ it stays. On Mo₂N(001) the layer may decompose far sooner than calculated, by a scission that wasn't searched. On Mo₂N(001) no rate is given for the layer's loss by H₂. On SiO₂ the inhibitor's own barrier is rough, as its top is no saddle. On SiO₂ heat removes a better-held molecule of the layer in very roughly 10^1 s (C₃H₉OSi* + H* → C₃H₁₀OSi, +2.2 eV), but that uses up the acidic H, and so only thins it. What that leaves can differ from the calculated gap. On SiO₂ one more molecule would still lower the free energy, by about 0.5 eV. On SiO₂ our full layer is denser than most measured trimethylsilyl layers on silica, so a real one may block far less.", "without the inhibitor": "By r²SCAN+rVV10, on Mo₂N(001) the precursor binds by 4.1 eV and stays, and is assumed to be taken up at every collision, which is an upper limit, as any barrier on its way in is left out. On Mo₂N(001) its bound state already has a bond far longer than in the gas, and so is partly reacted. On SiO₂ the precursor is taken up by reacting (O–H* + Ru(tmm)(CO)₃ → O–Ru(CO)₃(tmm·H)*), at about 10^-4 s⁻¹. Its calculated uptake is at least tenfold faster on Mo₂N(001) by all 3 methods."}}}